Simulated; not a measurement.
{"formula": "Sr2Pt4CuSn3", "space_group": "P-4m2", "property": "Mössbauer parameters", "of": {"nucleus": "119Sn"}, "method": {"name": "r²SCAN", "program": "dft", "known_error": "In our tests its isomer shifts missed 27 measured ones by 0.12 mm/s on average, and its splittings were typically a quarter off, and too large for tin(II)."}, "notes": ["The parameters are for atoms at rest. Velocities are for the γ ray of 23.87 keV. The splitting has the sign of eQVzz, for the excited level's tabulated quadrupole moment Q of −132 mb (Stone, IAEA, INDC(NDS)-0833, 2021). A site's number counts its element's sites in the structure's order.", "The isomer shift is against CaSnO₃ or SnO₂, from the density at the nucleus by a straight line that is fitted to the measured shifts of 27 sites. How well it ranks similar crystals hasn't been tested.", "Spin–orbit coupling is left out, which can move the gradients at and beside Pt and Sn. In our tests it moved some heavy elements' by next to nothing, and Bi's in Bi₂Se₃ by over half."], "values": {"sites": {"Sn1": {"isomer_shift_mm_per_s": 1.74, "quadrupole_splitting_mm_per_s": 0.55, "Vzz_1e21_V_per_m2": -6.67, "asymmetry": 0, "Vzz_axis": "along c"}, "Sn2": {"isomer_shift_mm_per_s": 1.63, "quadrupole_splitting_mm_per_s": 0.29, "Vzz_1e21_V_per_m2": -3.53, "asymmetry": 0.1, "Vzz_axis": "along c (towards a neighbouring Pt)"}}, "mean_isomer_shift_mm_per_s": 1.67}, "structure": {"cell": {"a": 4.539, "c": 10.741}, "sites": [["Sr", "2g", 0, 0.5, 0.2563], ["Pt", "1a", 0, 0, 0], ["Pt", "1b", 0.5, 0.5, 0], ["Pt", "2g", 0, 0.5, 0.6256], ["Cu", "1c", 0.5, 0.5, 0.5], ["Sn", "1d", 0, 0, 0.5], ["Sn", "2g", 0, 0.5, 0.8706]], "relaxed_in": "r²SCAN", "starting_structure": "a calculated one from the Alexandria database"}, "ground_state": {"method": "r²SCAN", "program": "dft", "energy_above_hull_meV_per_atom": 44, "magnetic_order": "none"}, "notes_on_the_results": {"notes": ["By Löwdin's projections, Sn1's valence shell holds 1.39 s and 2.87 p electrons, of which the p orbital along the axis of Vzz holds 0.99 electrons, and the two across it 0.94 each on average; Sn2's valence shell holds 1.36 s and 2.80 p electrons, of which the p orbital along the axis of Vzz holds 0.93 electrons, and the two across it 0.94 each on average. These counts move charge from anions to cations, so they compare only between sites with like neighbours, and to about 0.03 electron. In our tests an imbalance of under 0.2 electron followed the gradient poorly. In a few test crystals an s electron was worth about +3.6 mm/s of shift, and a p electron −0.4."]}, "run_times": {"this_property": ["r²SCAN single point with electric field gradients (10 atoms, 1,800 k-points): 35 s on 16 vCPUs (AMD EPYC).", "r²SCAN single point with electric field gradients (10 atoms, 784 k-points): 59 s on 4 vCPUs (AMD EPYC).", "r²SCAN single point (10 atoms, 384 k-points): 41 s on 4 vCPUs (AMD EPYC).", "Together these used 16 vCPU-minutes."]}}